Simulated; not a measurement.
{"formula": "Ca4Se3", "space_group": "R-3m", "property": "band gap", "method": {"name": "HSE06, without phonons or spin–orbit coupling", "program": "dft", "known_error": "In our tests HSE06 closed several narrow gaps, of up to 0.3 eV, and an optical one of 0.75 eV. A zero can also be false where the real crystal has a lower symmetry."}, "notes": ["The calculation keeps the crystal's symmetry, so it could miss a gap that needs orbitals or charges to order, or atoms to pair."], "caution": "The crystal's structure or ground state is in some doubt; see the notes after the results.", "structure": {"cell": {"a": 4.134, "c": 40.603}, "sites": [["Ca", "6c", 0, 0, 0.1272], ["Ca", "6c", 0, 0, 0.3755], ["Se", "3a", 0, 0, 0], ["Se", "6c", 0, 0, 0.2485]], "relaxed_in": "r²SCAN+rVV10", "starting_structure": "a calculated one from the Alexandria database"}, "values": {"band_gap_eV": 0.0}, "ground_state": {"method": "r²SCAN+rVV10", "program": "dft", "energy_above_hull_meV_per_atom": 49, "band_gap_eV": 0.0, "magnetic_order": "none"}, "notes_on_the_results": {"notes": ["The valence and conduction bands overlap, by at least 0.05 eV.", "The remaining notes are on the crystal's structure and ground state.", "The ground state's bands, in r²SCAN+rVV10, touch or overlap only slightly, and that functional can close a real gap."]}, "run_times": {"this_property": ["HSE06 single point with band energies (7 atoms, 100 k-points, bands at 3 k-points): 33 s on 16 vCPUs (AMD EPYC)."]}}